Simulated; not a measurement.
{"formula": "SnSiSe3", "space_group": "P2_1/c", "property": "point defect", "of": {"defect": "Se vacancy", "site": ["Se", "4e", 0.5102, 0.7237, 0.8065]}, "method": {"name": "r²SCAN+rVV10 supercell at one k-point, searched from several starting structures in PBEsol, corrected for its size, and set against HSE06's band edges", "program": "VASP 6.6.1, with our DFT code for the band edges and the permittivity, and pydefect 0.10.1 for the correction", "known_error": "Seven anion vacancies' levels were 0.6 eV from measured ones on average; formation energies were 0.5 eV off for Schottky and Frenkel pairs, nearly all in halides, and a like calculation of neutral oxygen vacancies was 0.8 eV off."}, "notes": ["Charges from +2 to −2 were calculated, in a supercell of 60 atoms whose images lie 10.9 Å apart. There, at one mean-value k-point, away from Γ, VASP relaxed 17 defect structures with PBEsol, and then, with r²SCAN+rVV10, the best at each charge that the defect held. A relaxation stops, often at its first step in the second functional, once it is predicted to gain under 4 meV more in the first or 8 meV in the second, and that gain is counted. One that runs out of steps may have up to 50 meV left. The size correction (after Kumagai and Oba) uses a static permittivity of 9 to 29 by axis. Of three sites it is on the one that is lowest at a charge of +2, by 0.41 and 0.63 eV in PBEsol. Its other charges were started only there, and on another site its levels may differ.", "Only the nearest neighbours are listed, so longer bonds may be left out.", "The remaining notes are on the crystal's structure and ground state.", "The gap in r²SCAN+rVV10 is typically 20 to 30% too narrow, by our tests."], "caution": "Some of these results are doubtful; see the notes after them.", "structure": {"cell": {"a": 7.502, "b": 10.893, "c": 7.007, "beta": 105.83}, "sites": [["Sn", "4e", 0.1307, 0.0617, 0.2821], ["Si", "4e", 0.3125, 0.7151, 0.4887], ["Se", "4e", 0.0481, 0.6756, 0.9072], ["Se", "4e", 0.23, 0.5156, 0.4224], ["Se", "4e", 0.5102, 0.7237, 0.8065]], "relaxed_in": "r²SCAN+rVV10", "starting_structure": "a calculated one from the Alexandria database"}, "values": {"host_band_gap_eV": 2.21, "stable_charges": null, "transition_levels": [{"charges": "+2/+1", "above_valence_band_eV": null, "below_conduction_band_eV": null}], "formation_energy_with_fermi_level_at_valence_band_top_eV": {"+2": 0.03, "+1": null}, "formation_energy_with_fermi_level_in_mid_gap_eV": null, "growth_for_these_energies": {"favours_the_defect": "most", "chemical_potentials_from_elements_at_0_K_eV": {"Se": -0.76}, "in_equilibrium_with": ["the phases into which the crystal would decompose, in its place", "elemental Si", "solid SiSe₂ (structure by analogy)"]}, "opposite_growth": {"chemical_potentials_from_elements_at_0_K_eV": {"Se": -0.37}, "in_equilibrium_with": ["the phases into which the crystal would decompose, in its place", "solid SnSe from the Materials Project", "solid SnSe₂ from the Materials Project"], "adds_to_formation_energy_eV": 0.38}}, "ground_state": {"method": "r²SCAN+rVV10", "program": "our DFT code", "energy_above_hull_meV_per_atom": 10, "magnetic_order": "none"}, "notes_on_the_results": {"notes": ["Aligned by the mean electrostatic potential, HSE06's valence-band top lies 0.17 eV below r²SCAN+rVV10's, and its conduction-band bottom 0.19 eV above r²SCAN+rVV10's, whose gap is 1.84 eV with the supercell's settings. These values leave out spin–orbit coupling, which narrows the ground state's gap by 0.04 eV. Unless it is said below, a deep level stays put while those edges move, so its depth changes by that edge's shift.", "The level (+2/+1) isn't settled: at a charge of +1, the search for a trapped electron found only one that has at most a quarter of its orbital on any one atom, and whose depth this method can't give. Such a carrier can still be a small polaron that one atom shares with its neighbours. By r²SCAN or r²SCAN+rVV10, with the self-interaction taken out, most that we examined had over two thirds of their orbital on seven atoms. Whatever that state's energy, the charges +2 and 0 cross 0.85 eV above the valence-band top and 1.36 eV below the conduction-band bottom.", "At a charge of +2, one Si atom nearby moves 1.3 Å away from the site, and then has 4 Se at 2.22 to 2.40 Å, while one other Si atom moves 1.2 Å away from the site. At a charge of 0, its 2 nearest Si (at first 2.31 Å away) move about 0.25 Å inwards. At a charge of −2, one Si atom nearby moves 1.2 Å towards the site, and then has 2 Se at 2.41 Å and 1 Si at 2.43 Å.", "These energies put the crystal 10 meV per atom above its competing phases of other formulas, which is within the functional's error, so it is taken as level with them, which narrows the chemical potentials' range or fixes them.", "The following capture's numbers are only for information, and aren't settled, since the energy of one of its two charges isn't. At a charge of −1 the defect can capture an electron from the conduction-band bottom, which frees 1.11 eV. The atoms then move, by 14.6 amu^½ Å in mass-weighted distance, and give 0.83 eV to phonons, so the emission peaks at 0.28 eV. Of that relaxation, 0.16 eV is the correction for the cell's size, mostly for the ions' polarisation beyond it. The motion and its forces are only those within the cell. By the forces that set off that motion, the phonons' mean energy is 19 meV, and so the Huang–Rhys factor is 45. That makes the band 0.29 eV wide at half its height in the cold, and 0.50 eV at 300 K. The two states' parabolas cross 0.02 eV up, which is the classical barrier to capture without light. Any error in HSE06's gap passes into these energies. This capture is at the level (−1/−2), 1.10 eV above the valence-band top and 1.11 eV below the conduction-band bottom. That isn't among the levels above, since the state at a charge of −1 misses being stable by 0.11 eV where it comes nearest. In that state, with one unpaired electron and 64% of the atoms' spin on two Si and one Se, its 2 nearest Si (at first 2.31 Å away) move by 0.2 to 0.6 Å inwards.", "These further numbers aren't settled. A state at a charge of +1 isn't counted, since a carrier might trap itself more deeply. If it is counted, then by r²SCAN+rVV10's own states, at +2, +1, 0, −1 and −2, the metastable (+2/+1) lies 0.40 eV below the conduction-band bottom. A carrier in a wide orbital is counted from its band edge there, and moves with it from r²SCAN to HSE06. The energy of a hole in a wide orbital depends on the cell. At its one k-point, the perfect crystal's highest filled level lies 0.18 eV below the valence-band top. At a charge of +1 the search for a trapped electron found one that is bound by 0.41 eV, but only 21% of it lies on its leading atom. The distortion that traps the electron costs 1.16 eV, so that its light would peak at 0.63 eV.", "With the Fermi level at the conduction-band bottom, Sn on Se's site and a distant vacancy of Sn together cost 1.7 eV less, so there this vacancy may turn into such a pair. With the Fermi level at the conduction-band bottom, Si on Se's site and a distant vacancy of Si together cost 2.5 eV less, so there this vacancy may turn into such a pair. Whether a charge more negative than +1 is stable isn't known, since that turns on an energy that this method can't give.", "These numbers aren't settled, and are only for information. The charges that came out stable are +2, 0 and −2. With the Fermi level at the valence-band top, the formation energy came out at 2.11 eV or less at a charge of +1, 1.73 eV at 0, 3.05 eV at −1 and 4.15 eV at −2. A bound isn't a run's energy, but that of the next charge with a weakly bound carrier added. Counted from the valence-band top, the runs put the level (+2/0) at 0.85 eV and the level (0/−2) at 1.21 eV. In mid-gap the formation energy came out at 1.73 eV."]}, "run_times": {"this_property": ["Our DFT code, r²SCAN single point (20 atoms, 20 k-points): 14 s on 4 vCPUs (AMD EPYC).", "Our DFT code, r²SCAN single point (20 atoms, 90 k-points): 15 s on 16 vCPUs (AMD EPYC).", "Our DFT code, r²SCAN single point with band energies, 6 runs (20 atoms): from 10 s (20 k-points, bands at 15 k-points) to 21 s (20 k-points, bands at 62 k-points) on 16 vCPUs, summing to 86 s.", "Our DFT code, r²SCAN single point with band energies (20 atoms, 20 k-points, bands at 4 k-points): 18 s on 4 vCPUs (AMD EPYC).", "Our DFT code, HSE06 single point with band energies (20 atoms, 20 k-points, bands at 4 k-points): 3.2 min on 32 vCPUs (Intel Xeon).", "Our DFT code, r²SCAN DFPT Γ-point phonons, permittivity and Born charges with their ground state (20 atoms, 36 k-points, further k-points of its own for the field's response): 4.3 min on 16 vCPUs (Intel Xeon).", "pydefect, finite-size charge corrections, 21 runs: 2 to 5 s each on 4 vCPUs, summing to 57 s.", "Its runs, timed or not, include those on the perfect crystal, and any on an element, but not those behind its hull of competing phases."]}}